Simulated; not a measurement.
{"film": "amorphous In–Ga oxide (In:Ga = 1:5)", "defect": "one H in an oxygen vacancy", "method": "Plane-wave PAW DFT in VASP 6.6.1, with the potentials In_d, Ga_d_GW, Zn, O and H, at 450 eV, in a periodic amorphous cell of about 72 metal atoms, made self-consistent at the one k-point (¼, ¼, ¼). Each run begins with a rough one in PBEsol, which in a charged cell gives a BRMIX warning, as it starts from neutral atoms. Every run is a single point at a structure that r²SCAN relaxed in our DFT code, in a cell that a learned potential had quenched. A defect's structure is a minimum from a search about one site. It needn't be the lowest there, nor its charge the stable one. The cell has one defect for about 100 O, and a uniform background cancels any charge. Its O are matched to the perfect film's by the least movement, which also names any vacant site, and a distance from the defect is from the nearest of that site and its H. r²SCAN and LAK are meta-GGAs, and HSE06 is a screened hybrid. A shift is a core electron's binding energy, as XPS sees it, less its element's mean in the perfect cell. An initial-state shift has no hole, and is that of the depth of r²SCAN's 1s level, for the metals too. A shift with the hole comes from the cost in total energy of taking an electron from one atom's O 1s, In 3d, Ga 2p or Zn 2p shell and out of the cell, while the valence electrons relax, without spin, and the atoms and the other core electrons are held. That cost less the 1s level's depth is set against its mean over eight O, or two atoms of that metal, drawn at random from the perfect cell, and the difference is added to the initial-state shift. A defect's cell is aligned with the perfect one on the levels of the half of the atoms that lie furthest from the defect. The atoms described are any hydroxyl's O, the nearest metal to any H on metal and, where electrons are trapped, the nearby metal or pair of metals whose spheres gain most s electrons in r²SCAN. Beside an H, those must also match the metals that hold the electrons in our DFT code. If that leaves no O or no metal, the most changed one is added, which is that within 4 Å whose 1s level the defect moves most, up or down. In, Ga and Zn count as bonded to O within 2.65, 2.35 and 2.5 Å, and to H within 2.45, 2.2 and 2.25, and H to O within 1.3.", "film's_making": "The film is modelled by 8 cubic, periodic and stoichiometric cells of 180 atoms, with no surface and no hydrogen of their own. A learned potential cooled each from a melt, at 10 K/ps from 1,900 to 700 K, at no pressure. r²SCAN relaxed the cells to zero pressure, though a cube keeps a shear stress of about 1 GPa, and aged them: it put a vacancy (neutral, and +2) or a proton at each O, or a hydride beside each metal atom, relaxed, undid that and relaxed again, and kept any form that was over 0.04 eV lower with no O–O or metal–metal bond. A wider search can still find lower ones. A sputtered or ALD film isn't made so, and its structure may differ.", "known_errors": "An initial-state shift can have the wrong sign beside a defect: in our first 450 or so defects, r²SCAN's hole added 0.4 to 1.0 eV at a hydroxyl, and took 0.3 to 1.0 eV from a metal with trapped electrons, 0.2 ± 0.1 from a hydride's metal and 0.1 ± 0.2 from an O beside a vacancy. Beside a charged defect that was alone, with no free carriers, the shifts would be roughly 0.2 eV higher for each positive charge and lower for each negative one, which can be 100% of them, and that isn't added. The few drawn atoms leave the zero of the shifts with a hole unsure by about 0.04 eV, or 8% of a shift of 0.5 eV. In five defects' cells, a cutoff of 600 eV or four k-points moved r²SCAN's shifts by at most 0.01 eV, or 2% of their mean size. Between gases, such shifts were within about 5% of those of PySCF with all electrons, though each metal had only two or three gases. No larger cell was tried, and no second code has repeated a film.", "lab_check": "Against hydroxyls' measured O 1s shifts in eight crystalline hydroxides and oxyhydroxides, r²SCAN's were 14% (0.16 eV) off on average, mostly too small, which passes our bar of 25%. LAK's and HSE06's were 12% off. In amorphous InGaZnO₄, ZnGa₂O₄ and ZnAl₂O₄, seven separations of O 1s from a metal's line, less the same in that metal's own oxide, were 92% (0.23 eV) off in r²SCAN, which misses that bar, though the sources themselves scatter by 0.1 to 0.3 eV. The shifts of metal–metal bonds in GaSe and InSe had the right sign and were 33% too small, but are too few for a test. No shift at a vacancy or a hydride was checked.", "series": "XPS shifts: single H atoms in oxygen vacancies in amorphous In–Ga oxide (In:Ga = 1:5)", "cell": {"name": "cell 1, site 114", "atoms_with_no_defect": "In12 Ga60 O108", "side_Å": 12.97, "film's_density_g/cm³": 5.5}, "charge": "−1", "hydrogen_is": "H on metal", "metals_about_the_vacant_site_in_the_perfect_film": "Ga3", "atoms_within_4_Å_of_the_defect_or_described_below,_by_their_numbers_in_this_cell,_xyz_in_Å": "the vacant site: 0.21 -0.11 -0.34; H 179: 0.00 0.00 0.00; Ga 38: 0.42 -0.04 1.55; Ga 52: -1.19 0.67 -1.49; O 87: -0.08 -0.32 -2.60; Ga 12: -0.54 -2.05 -1.83; O 104: -2.04 -1.02 -1.17; O 114: -1.38 0.25 2.14; O 120: 2.03 1.08 1.20; O 108: -0.25 2.26 -1.54; O 172: 0.65 -1.99 1.85; O 92: -2.43 1.62 -0.29; O 146: 1.33 -2.38 -1.99; Ga 36: 1.67 -0.91 -3.09; Ga 19: 1.97 2.72 0.37; O 142: -0.91 -3.30 -0.43; O 130: 3.16 -0.21 -2.19; In 3: -3.34 0.33 1.02; O 99: 0.35 3.39 0.92; O 147: 1.35 -0.09 3.34; O 148: 2.35 2.60 -1.45; Ga 39: 0.10 -3.54 1.10; In 11: -1.37 3.59 -0.38; O 88: -2.54 1.28 -2.84; Ga 40: 0.75 0.48 -4.86", "about_this_form": ["A wider search in r²SCAN has since found a lower form at this site and charge.", "Its H is bonded as at charge +1, and metals nearby trap the two further electrons. Except in Ga-rich films with no In, such forms nearly always lie over their site's form at +1 in HSE06, even with the Fermi level at the conduction edge."], "atoms": [{"line": "O 1s of atom 87", "is": "the most changed O within 4 Å", "neighbours_(and_how_many_O_each_metal_has)": "Ga at 1.86 Å (5 O), Ga at 1.91 Å (3 O), Ga at 1.95 Å (5 O)", "from_the_defect_Å": 2.29, "in_the_perfect_film": "Ga at 1.86 Å (4 O), Ga at 1.90 Å (4 O), Ga at 2.10 Å (6 O)", "moved_from_there_Å": 0.5, "initial-state_shift_in_r²SCAN_eV": -0.63, "of_which_the_change_from_the_perfect_film_eV": -0.71, "shift_with_the_hole_eV": {"r²SCAN": -0.9, "LAK": -0.94, "HSE06": -0.95}}, {"line": "Ga 2p of atom 38", "is": "the nearest metal to an H on metal", "neighbours": "O at 1.92, 1.98, 1.99 and 2.02 Å; H at 1.61 Å; nearest metal Ga at 2.90 Å", "from_the_defect_Å": 1.61, "in_the_perfect_film": "O at 1.89, 1.90, 1.96, 1.97 and 2.05 Å; nearest metal Ga at 2.89 Å", "moved_from_there_Å": 0.04, "initial-state_shift_in_r²SCAN_eV": -0.14, "of_which_the_change_from_the_perfect_film_eV": -0.08, "shift_with_the_hole_eV": {"r²SCAN": -0.29, "LAK": -0.29, "HSE06": -0.29}}, {"line": "Ga 2p of atom 36", "is": "a metal with a share of the trapped electrons", "neighbours": "O at 1.86, 1.88 and 1.91 Å; nearest metal Ga at 2.43 Å", "from_the_defect_Å": 3.22, "in_the_perfect_film": "O at 1.79, 1.84, 1.85 and 1.90 Å; nearest metal Ga at 2.73 Å", "moved_from_there_Å": 1.52, "s_electrons_gained_in_r²SCAN": 0.11, "initial-state_shift_in_r²SCAN_eV": -0.28, "of_which_the_change_from_the_perfect_film_eV": -0.38, "shift_with_the_hole_eV": {"r²SCAN": -0.81, "LAK": -0.85, "HSE06": -0.83}}, {"line": "Ga 2p of atom 40", "is": "a metal with a share of the trapped electrons", "neighbours": "O at 1.84, 1.87 and 1.93 Å; nearest metal Ga at 2.43 Å", "from_the_defect_Å": 4.58, "in_the_perfect_film": "O at 1.82, 1.85, 1.86 and 1.87 Å; nearest metal Ga at 3.06 Å", "moved_from_there_Å": 0.31, "s_electrons_gained_in_r²SCAN": 0.07, "initial-state_shift_in_r²SCAN_eV": 0.2, "of_which_the_change_from_the_perfect_film_eV": 0.13, "shift_with_the_hole_eV": {"r²SCAN": -0.3, "LAK": -0.34, "HSE06": -0.34}}], "other_atoms_within_4_Å": {"columns": "the atom (and its neighbours), its distance from the defect in Å, its initial-state shift in r²SCAN, and the change in that from the perfect film, in eV", "rows": ["Ga 52 (5 O and 1 H, was 6 O) 1.98 -0.50 -0.10", "Ga 12 (5 O, was 4 O) 2.56 -0.59 -0.33", "O 104 (Ga3) 2.56 -0.48 -0.34", "O 114 (InGa2) 2.56 -0.20 -0.13", "O 120 (Ga3) 2.60 -0.46 -0.20", "O 108 (InGa2) 2.70 -0.81 0.06", "O 172 (Ga3) 2.79 0.04 -0.15", "O 92 (In2Ga2) 2.94 0.10 0.01", "O 146 (InGa2) 3.02 -0.52 -0.41", "Ga 19 (4 O) 3.37 -0.22 -0.08", "O 142 (Ga3) 3.38 -0.13 -0.22", "O 130 (InGa2) 3.48 0.03 -0.55", "In 3 (5 O) 3.50 0.33 0.00", "O 99 (InGa2) 3.52 -0.43 -0.09", "O 147 (Ga3) 3.61 -0.34 -0.07", "O 148 (Ga3) 3.62 -0.14 -0.15", "Ga 39 (4 O) 3.71 -0.30 -0.09", "In 11 (6 O) 3.86 -0.62 -0.04", "O 88 (InGa3) 3.97 0.43 0.04"]}, "initial-state_shifts_in_r²SCAN_of_the_cell's_107_O": {"mean_change_from_the_perfect_film_of_the_14_within_4_Å_eV": -0.21, "greatest_eV": {"here": 0.75, "at_the_same_sites_in_the_perfect_film": 0.76}, "number_over_+0.8_eV": {"here": 0, "at_the_same_sites_in_the_perfect_film": 0}}, "rough_addition_to_the_shifts_beside_the_defect_if_it_were_alone,_with_no_background_or_free_carriers,_as_a_point_charge_in_the_film's_calculated_static_permittivity_eV": -0.22, "mean_seconds_for_one_hole_on_16_vCPUs,_with_the_last_two_starting_from_r²SCAN's_orbitals": {"the start in PBEsol": 278, "r²SCAN": 445, "LAK": 496, "HSE06": 2939}, "run_times": ["r²SCAN ground state, with core levels and field gradients, in VASP, 2 runs (180 atoms): 590 to 619 s each on 16 vCPUs (Intel Xeon).", "single points with a core hole in r²SCAN, then LAK, then HSE06, in VASP, 4 runs (180 atoms): 3,213 to 5,186 s each on 16 vCPUs (AMD EPYC, Intel Xeon).", "LAK ground state, with core levels and field gradients, in VASP (180 atoms): 1,153 s on 16 vCPUs (AMD EPYC).", "HSE06 ground state, with core levels and field gradients, in VASP (180 atoms): 4,258 s on 16 vCPUs (AMD EPYC)."]}